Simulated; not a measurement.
{"series": "MoOI2* → MoI2* + O*, on the clean faces of conductors", "what_changes": "the face", "about": "These values are gathered from the members' own records, and the series may have further members that aren't given here. A pair of members is compared in the methods that have both. The methods disagree on it if two put it in opposite orders, each by more than any stated margin, and it's otherwise too close to tell if one is within that margin. Signs are counted likewise. A percentage is null where the mean size is within the margin. Agreement between methods doesn't show that they're right.", "quantities": [{"quantity": "the reaction's energy, in eV", "methods_and_checks": ["Plane-wave PAW DFT. rev-vdW-DF2 made the structures and vibrations, from starts that learned potentials proposed, and r²SCAN+rVV10, optB88-vdW and RPBE are single points on those structures. optB88-vdW is close kin to rev-vdW-DF2, so their agreement shows little, and RPBE has no dispersion, so it binds large fragments too weakly. A star marks what is adsorbed. Each fragment is alone in its cell on a clean face, where a film that grows is crowded and rough. Energies are electronic, with no zero-point energy unless they say so. Against 9 binding energies of H, O and small molecules on Ru, Rh and Ir, derived from measurements, the mean absolute error was 0.33 eV (29% of the mean size) in rev-vdW-DF2, 0.49 (43%) in r²SCAN+rVV10, 0.33 (29%) in optB88-vdW and 0.29 (25%) in RPBE. In rev-vdW-DF2, all of them were too strong. RPBE's error is mostly that of NH₃ and two alkanes, which it binds too weakly or not at all. In rev-vdW-DF2, 7 differences between them of over 0.2 eV (0.61 on average) were 25% off, and 100% had the right sign. So rev-vdW-DF2 missed our pass mark (0.2 eV and 25%, with differences under 50% off and 85% right in sign). Trends between faces are barely tested. No measured case had a halogen, a precursor or a large ligand, or was on Mo or a compound. In all 26 whole reactions that were checked against tabulated enthalpies (of metal halides, carbonyls and RuO₄), all four methods put the way from the gaseous precursor to the film too far uphill, by a mean 1.6 to 1.9 eV a molecule (47% to 57% of the mean size). Their spread doesn't show this error, and how it's shared among the steps is unknown."], "members": [{"member": "Mo(110)", "rev-vdW-DF2": -0.53, "r²SCAN+rVV10": -0.52, "optB88-vdW": -0.53, "RPBE": -0.61}, {"member": "Mo(111)", "note": "MoOI2* is 0.10 eV higher in rev-vdW-DF2 in the lowest pose found with no bond past the usual limit.", "rev-vdW-DF2": 0.08, "r²SCAN+rVV10": 0.08, "optB88-vdW": 0.11, "RPBE": 0.14}, {"member": "Mo(321)", "note": "MoOI2* is 0.18 eV higher in rev-vdW-DF2 in the lowest pose found with no bond past the usual limit.", "rev-vdW-DF2": -0.27, "r²SCAN+rVV10": -0.32, "optB88-vdW": -0.29, "RPBE": -0.38}, {"member": "Mo₃Si(110)", "rev-vdW-DF2": 0.26, "r²SCAN+rVV10": 0.31, "optB88-vdW": 0.24, "RPBE": 0.15}, {"member": "Mo₅Si₃(110)", "rev-vdW-DF2": -0.8, "r²SCAN+rVV10": -0.88, "optB88-vdW": -0.81, "RPBE": -0.75}, {"member": "hexagonal MoSi₂(10-11)", "rev-vdW-DF2": 0.31, "r²SCAN+rVV10": 0.08, "optB88-vdW": 0.39, "RPBE": -0.01}, {"member": "tetragonal MoSi₂(110)", "rev-vdW-DF2": 0.46, "r²SCAN+rVV10": 0.43, "optB88-vdW": 0.48, "RPBE": 0.29}, {"member": "tetragonal MoSi₂(112)", "rev-vdW-DF2": -0.59, "r²SCAN+rVV10": -0.59, "optB88-vdW": -0.6, "RPBE": -0.72}], "agreement": {"margin": 0.05, "all methods but RPBE": {"on_each_member's_sign": {"agree": 8, "disagree": 0}, "on_each_pair's_order": {"agree": 26, "disagree": 1, "too_close_to_tell": 1}}, "all methods": {"on_each_member's_sign": {"agree": 7, "disagree": 0, "too_close_to_tell": 1}, "on_each_pair's_order": {"agree": 24, "disagree": 2, "too_close_to_tell": 2}}, "r²SCAN+rVV10 against rev-vdW-DF2": {"on_each_member's_sign": {"agree": 8, "disagree": 0}, "on_each_pair's_order": {"agree": 26, "disagree": 0, "too_close_to_tell": 2}, "mean_difference": -0.0412, "mean_absolute_difference_as_percent_of_the_mean_size": 13.6, "mean_absolute_difference_in_changes_between_members_as_percent_of_their_mean_size": 16.1}, "optB88-vdW against rev-vdW-DF2": {"on_each_member's_sign": {"agree": 8, "disagree": 0}, "on_each_pair's_order": {"agree": 27, "disagree": 0, "too_close_to_tell": 1}, "mean_difference": 0.00875, "mean_absolute_difference_as_percent_of_the_mean_size": 5.8, "mean_absolute_difference_in_changes_between_members_as_percent_of_their_mean_size": 6.5}, "RPBE against rev-vdW-DF2": {"on_each_member's_sign": {"agree": 7, "disagree": 0, "too_close_to_tell": 1}, "on_each_pair's_order": {"agree": 24, "disagree": 1, "too_close_to_tell": 3}, "mean_difference": -0.101, "mean_absolute_difference_as_percent_of_the_mean_size": 31.2, "mean_absolute_difference_in_changes_between_members_as_percent_of_their_mean_size": 24.4}}}, {"quantity": "the barrier, as the rise from the reactants to the highest of them, the top and the products, in eV", "methods_and_checks": ["Plane-wave PAW DFT. rev-vdW-DF2 made the structures and vibrations, from starts that learned potentials proposed, and r²SCAN+rVV10, optB88-vdW and RPBE are single points on those structures. optB88-vdW is close kin to rev-vdW-DF2, so their agreement shows little, and RPBE has no dispersion, so it binds large fragments too weakly. A star marks what is adsorbed. Each fragment is alone in its cell on a clean face, where a film that grows is crowded and rough. Energies are electronic, with no zero-point energy unless they say so. Against 15 barriers of small molecules on Ru, Rh, Ir and NiAl, derived from measurements (three are those of functionals that match molecular beams, one of them RPBE), the mean absolute error was 0.41 eV (46% of the mean size) in rev-vdW-DF2, 0.50 (55%) in r²SCAN+rVV10, 0.35 (39%) in optB88-vdW and 0.16 (18%) in RPBE. On average rev-vdW-DF2 put the 7 from the gas 0.56 eV (77%) too low, the 5 splittings on the surface 0.29 eV (31%) too low and the 3 recombinations 0.28 eV (22%) too high. In rev-vdW-DF2, 29 differences between them of over 0.2 eV (0.87 on average) were 58% off, and 86% had the right sign. So rev-vdW-DF2 missed our pass mark (0.2 eV and 25%, with differences under 50% off and 85% right in sign). RPBE met it. Trends between faces are barely tested. No measured case had a halogen, a precursor or a large ligand, or was on Mo or a silicide. In all 26 whole reactions that were checked against tabulated enthalpies (of metal halides, carbonyls and RuO₄), all four methods put the way from the gaseous precursor to the film too far uphill, by a mean 1.6 to 1.9 eV a molecule (47% to 57% of the mean size). Their spread doesn't show this error, and how it's shared among the steps is unknown."], "members": [{"member": "Mo(110)", "note": "On a rigid slab the saddle has no imaginary mode, so its lowest one is left out of the rates.", "rev-vdW-DF2": 0.14, "r²SCAN+rVV10": 0.14, "optB88-vdW": 0.16, "RPBE": 0.1}, {"member": "Mo(111)", "note": "MoOI2* is 0.10 eV higher in rev-vdW-DF2 in the lowest pose found with no bond past the usual limit.", "rev-vdW-DF2": 0.7, "r²SCAN+rVV10": 0.79, "optB88-vdW": 0.69, "RPBE": 0.63}, {"member": "Mo(321)", "note": "MoOI2* is 0.18 eV higher in rev-vdW-DF2 in the lowest pose found with no bond past the usual limit. ", "rev-vdW-DF2": 0.58, "r²SCAN+rVV10": 0.65, "optB88-vdW": 0.53, "RPBE": 0.55}, {"member": "Mo₃Si(110)", "note": "On a rigid slab the saddle has no imaginary mode, so its lowest one is left out of the rates.", "rev-vdW-DF2": 0.87, "r²SCAN+rVV10": 0.91, "optB88-vdW": 0.84, "RPBE": 0.84}, {"member": "Mo₅Si₃(110)", "note": "On a rigid slab the saddle has no imaginary mode, so its lowest one is left out of the rates.", "rev-vdW-DF2": 0.36, "r²SCAN+rVV10": 0.42, "optB88-vdW": 0.27, "RPBE": 0.08}, {"member": "hexagonal MoSi₂(10-11)", "rev-vdW-DF2": 0.9, "r²SCAN+rVV10": 0.84, "optB88-vdW": 1.01, "RPBE": 0.7}, {"member": "tetragonal MoSi₂(110)", "rev-vdW-DF2": 1.06, "r²SCAN+rVV10": 1.08, "optB88-vdW": 1.05, "RPBE": 0.93}, {"member": "tetragonal MoSi₂(112)", "rev-vdW-DF2": 0.33, "r²SCAN+rVV10": 0.42, "optB88-vdW": 0.34, "RPBE": 0.31}], "agreement": {"margin": 0.05, "all methods but RPBE": {"on_each_member's_sign": {"agree": 8, "disagree": 0}, "on_each_pair's_order": {"agree": 24, "disagree": 1, "too_close_to_tell": 3}}, "all methods": {"on_each_member's_sign": {"agree": 8, "disagree": 0}, "on_each_pair's_order": {"agree": 23, "disagree": 1, "too_close_to_tell": 4}}, "r²SCAN+rVV10 against rev-vdW-DF2": {"on_each_member's_sign": {"agree": 8, "disagree": 0}, "on_each_pair's_order": {"agree": 25, "disagree": 0, "too_close_to_tell": 3}, "mean_difference": 0.0388, "mean_absolute_difference_as_percent_of_the_mean_size": 8.7, "mean_absolute_difference_in_changes_between_members_as_percent_of_their_mean_size": 15.3}, "optB88-vdW against rev-vdW-DF2": {"on_each_member's_sign": {"agree": 8, "disagree": 0}, "on_each_pair's_order": {"agree": 25, "disagree": 0, "too_close_to_tell": 3}, "mean_difference": -0.00625, "mean_absolute_difference_as_percent_of_the_mean_size": 6.7, "mean_absolute_difference_in_changes_between_members_as_percent_of_their_mean_size": 17.1}, "RPBE against rev-vdW-DF2": {"on_each_member's_sign": {"agree": 8, "disagree": 0}, "on_each_pair's_order": {"agree": 25, "disagree": 0, "too_close_to_tell": 3}, "mean_difference": -0.1, "mean_absolute_difference_as_percent_of_the_mean_size": 16.2, "mean_absolute_difference_in_changes_between_members_as_percent_of_their_mean_size": 27.4}}}]}